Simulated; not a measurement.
{"formula": "Ca2BN2Cl", "space_group": "Pnma", "property": "electronic permittivity and Born charges", "method": {"name": "HSE06 perturbation theory, with the ions held, on the structure from r²SCAN", "program": "dft", "known_error": "In our tests of HSE06 on 19 crystals without moments, the electronic permittivity was typically 2% from the measured one, and at worst 35% too low."}, "notes": ["The indices and the reflectance, at normal incidence, hold well below the gap and above the vibrations, and the polarisability is by Clausius and Mossotti's relation. A single permittivity is a mean over directions, and the single index and the reflectance follow from the mean electronic permittivity. The principal indices are listed lowest first, and the birefringence is their spread.", "Tensors have x along a and y in the plane of a and b, and a Born tensor is that of the atom at its site's listed position, with a row for each direction of the field. An element's sites are numbered in the structure's order.", "The structure's stability wasn't tested in HSE06.", "The remaining notes are on the crystal's structure and ground state.", "The gap in r²SCAN is typically 20 to 30% too narrow, by our tests."], "values": {"electronic_permittivity": 3.38, "refractive_index": 1.84, "principal_refractive_indices": [1.783, 1.806, 1.921], "birefringence": 0.138, "reflectance_below_the_gap": 0.087, "electronic_polarisability_Å3_per_formula_unit": 10.7, "electronic_permittivity_tensor": [[3.26, 0, 0], [0, 3.18, 0], [0, 0, 3.69]], "born_charges_e": [{"site": "Ca1", "mean": 2.38, "tensor": [[2.5, 0, 0.03], [0, 2.36, 0], [0.16, 0, 2.28]]}, {"site": "Ca2", "mean": 2.32, "tensor": [[2.2, 0, -0.12], [0, 2.46, 0], [-0.06, 0, 2.29]]}, {"site": "B", "mean": 1.17, "tensor": [[0.45, 0, 1.25], [0, 0.04, 0], [1.3, 0, 3.03]]}, {"site": "N1", "mean": -2.3, "tensor": [[-1.95, 0, -0.6], [0, -1.84, 0], [-0.75, 0, -3.1]]}, {"site": "N2", "mean": -2.32, "tensor": [[-2.06, 0, -0.49], [0, -1.71, 0], [-0.49, 0, -3.18]]}, {"site": "Cl", "mean": -1.26, "tensor": [[-1.14, 0, -0.02], [0, -1.32, 0], [0.08, 0, -1.32]]}]}, "structure": {"cell": {"a": 11.639, "b": 3.889, "c": 8.989}, "sites": [["Ca", "4c", 0.0898, 0.25, 0.1091], ["Ca", "4c", 0.17, 0.25, 0.5502], ["B", "4c", 0.3346, 0.25, 0.3185], ["N", "4c", 0.2871, 0.25, 0.1837], ["N", "4c", 0.3775, 0.25, 0.4575], ["Cl", "4c", 0.4387, 0.25, 0.8471]], "relaxed_in": "r²SCAN", "starting_structure": "a measured one from the Crystallography Open Database"}, "ground_state": {"method": "r²SCAN", "program": "dft", "energy_above_hull_meV_per_atom": 0, "magnetic_order": "none"}, "run_times": {"this_property": ["HSE06 single point (24 atoms, 6 k-points): 7 s on 16 vCPUs (AMD EPYC).", "HSE06 DFPT permittivity and Born charges with their ground state (24 atoms, 6 k-points, further k-points of its own for the field's response): 2.1 min on 16 vCPUs (Intel Xeon).", "Together these used 35 vCPU-minutes."]}}